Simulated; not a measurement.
{"formula": "GeNb3O6", "space_group": "P6_3/mcm", "property": "electric field gradients and quadrupole couplings", "method": {"name": "r²SCAN", "program": "dft", "known_error": "In our tests on 74 crystals, 83 quadrupole couplings of various elements lay typically 10% from the measured ones, and within 25% four times in five, though small ones can be far off."}, "notes": ["The gradients are for atoms at rest. Vzz is the tensor's principal value of largest size. A coupling is the size of eQVzz/h, for the isotope's tabulated quadrupole moment Q (Stone, IAEA, INDC(NDS)-0833, 2021). A site's number counts its element's sites in the structure's order."], "caution": "Some of these results are doubtful; see the notes after them.", "structure": {"cell": {"a": 5.083, "c": 11.855}, "sites": [["Ge", "2b", 0, 0, 0], ["Nb", "2a", 0, 0, 0.25], ["Nb", "4c", "1/3", "2/3", 0.25], ["O", "12k", 0.3281, 0, 0.1448]], "relaxed_in": "r²SCAN", "starting_structure": "a guess, made by putting other elements into a known structure and scaling its cell"}, "values": {"sites": {"Ge": {"Vzz_1e21_V_per_m2": -5.56, "asymmetry": 0.0, "isotope": "73Ge", "quadrupole_coupling_size_MHz": 26.3, "highest_NQR_line_MHz": 4.39}, "Nb1": {"Vzz_1e21_V_per_m2": 1.33, "asymmetry": 0.0, "Vzz_axis": "along c", "isotope": "93Nb", "quadrupole_coupling_size_MHz": 10.3, "highest_NQR_line_MHz": 1.71}, "Nb2": {"Vzz_1e21_V_per_m2": 5.78, "asymmetry": 0.0, "Vzz_axis": "along c", "isotope": "93Nb", "quadrupole_coupling_size_MHz": 44.7, "highest_NQR_line_MHz": 7.45}, "O": {"Vzz_1e21_V_per_m2": 2.71, "asymmetry": 0.81, "isotope": "17O", "quadrupole_coupling_size_MHz": 1.68, "highest_NQR_line_MHz": 0.458}}}, "ground_state": {"method": "r²SCAN", "program": "dft", "energy_above_hull_meV_per_atom": 294, "magnetic_order": "none"}, "notes_on_the_results": {"notes": ["By Löwdin's projections, Nb1's d orbitals hold 3.63 electrons, and dxy + dx²−y² − (dxz + dyz)/2 − dz² is +0.14, with z along the axis of Vzz; Nb2's d orbitals hold 3.60 electrons, and dxy + dx²−y² − (dxz + dyz)/2 − dz² is +0.35, with z along the axis of Vzz. These counts move charge from anions to cations, so they compare only between sites with like neighbours, and to about 0.03 electron. A positive imbalance makes Vzz more positive, but uneven p orbitals, which aren't counted, often outweigh it.", "At Ge and O, a coarser mesh of k-points may change the gradient by up to a quarter, or by 0.04 × 10²¹ V/m² where it is small.", "Where the asymmetry is near 1, Vzz's sign and axis say little."]}, "run_times": {"this_property": ["r²SCAN single point with electric field gradients, 2 runs (20 atoms): 7 s (500 k-points) and 10 s (1,014 k-points) on 16 vCPUs (AMD EPYC).", "r²SCAN single point (20 atoms, 500 k-points): 9 s on 16 vCPUs (AMD EPYC).", "Together these used 6.9 vCPU-minutes."]}}